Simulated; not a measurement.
{"series": "Ni(CH2CHCH2)(Cp)* → Ni(CH2CHCH)(Cp)* + H* (Cp is cyclopentadienyl, C5H5), on the clean faces of conductors", "what_changes": "the face", "about": "These values are gathered from the members' own records, and the series may have further members that aren't given here. A pair of members is compared in the methods that have both. The methods disagree on it if two put it in opposite orders, each by more than any stated margin, and it's otherwise too close to tell if one is within that margin. Signs are counted likewise. A percentage is null where the mean size is within the margin. Agreement between methods doesn't show that they're right.", "quantities": [{"quantity": "the reaction's energy, in eV", "methods_and_checks": ["Plane-wave PAW DFT. rev-vdW-DF2 made the structures and vibrations, from starts that learned potentials proposed, and r²SCAN+rVV10, optB88-vdW and RPBE are single points on those structures. optB88-vdW is close kin to rev-vdW-DF2, so their agreement shows little, and RPBE has no dispersion, so it binds large fragments too weakly. A star marks what is adsorbed. Each fragment is alone in its cell on a clean face, where a film that grows is crowded and rough. Energies are electronic, with no zero-point energy unless they say so. Against 9 binding energies of H, O and small molecules on Ru, Rh and Ir, derived from measurements, the mean absolute error was 0.33 eV (29% of the mean size) in rev-vdW-DF2, 0.49 (43%) in r²SCAN+rVV10, 0.33 (29%) in optB88-vdW and 0.29 (25%) in RPBE. In rev-vdW-DF2, all of them were too strong. RPBE's error is mostly that of NH₃ and two alkanes, which it binds too weakly or not at all. In rev-vdW-DF2, 7 differences between them of over 0.2 eV (0.61 on average) were 25% off, and 100% had the right sign. So rev-vdW-DF2 missed our pass mark (0.2 eV and 25%, with differences under 50% off and 85% right in sign). Trends between faces are barely tested. No measured case had a halogen, a precursor or a large ligand, or was on Mo or a compound. In all 26 whole reactions that were checked against tabulated enthalpies (of metal halides, carbonyls and RuO₄), all four methods put the way from the gaseous precursor to the film too far uphill, by a mean 1.6 to 1.9 eV a molecule (47% to 57% of the mean size). Their spread doesn't show this error, and how it's shared among the steps is unknown."], "members": [{"member": "Ni(111)", "note": "Ni(CH2CHCH2)(Cp)* is taken as it lands from the gas, with no full bond from its Ni to the slab. A form with one may be much lower, and may be the one in which it lands on another face.", "rev-vdW-DF2": -1.61, "r²SCAN+rVV10": -1.85, "optB88-vdW": -1.55, "RPBE": -1.2}, {"member": "NiAl(100)", "rev-vdW-DF2": -0.39, "r²SCAN+rVV10": -0.42, "optB88-vdW": -0.43, "RPBE": -0.36}, {"member": "NiAl(110)", "note": "Ni(CH2CHCH2)(Cp)* is taken as it lands from the gas, with no full bond from its Ni to the slab. A form with one may be much lower, and may be the one in which it lands on another face.", "r²SCAN+rVV10": -1.22, "optB88-vdW": -0.7, "RPBE": -0.02}, {"member": "NiSi(010)", "note": "Ni(CH2CHCH)(Cp)* has a ring that lies on the slab, and holds its Ni by only one carbon, so it's well on the way to splitting.", "rev-vdW-DF2": -0.61, "r²SCAN+rVV10": -0.8, "optB88-vdW": -0.57, "RPBE": -0.58}, {"member": "NiSi(111)", "rev-vdW-DF2": -1.6, "r²SCAN+rVV10": -1.83, "optB88-vdW": -1.52, "RPBE": -1.13}, {"member": "NiSi₂(111)", "rev-vdW-DF2": -0.43, "r²SCAN+rVV10": -0.58, "optB88-vdW": -0.44, "RPBE": -0.18}, {"member": "Ni₂Al₃(10-11)", "note": "Ni(CH2CHCH2)(Cp)* is taken as it lands from the gas, with no full bond from its Ni to the slab. A form with one may be much lower, and may be the one in which it lands on another face.", "rev-vdW-DF2": -2.32, "r²SCAN+rVV10": -2.32, "optB88-vdW": -2.44, "RPBE": -1.79}, {"member": "δ-Ni₂Si(100)", "note": "Ni(CH2CHCH2)(Cp)* has a ring that lies on the slab, and holds its Ni by only one carbon, so it's well on the way to splitting. Ni(CH2CHCH)(Cp)* has a ring that lies on the slab, and holds its Ni by only one carbon, so it's well on the way to splitting.", "rev-vdW-DF2": 0.17, "r²SCAN+rVV10": 0.12, "optB88-vdW": 0.26, "RPBE": 0.23}]}, {"quantity": "the barrier, as the rise from the reactants to the highest of them, the top and the products, in eV", "methods_and_checks": ["Plane-wave PAW DFT. rev-vdW-DF2 made the structures and vibrations, from starts that learned potentials proposed, and r²SCAN+rVV10, optB88-vdW and RPBE are single points on those structures. optB88-vdW is close kin to rev-vdW-DF2, so their agreement shows little, and RPBE has no dispersion, so it binds large fragments too weakly. A star marks what is adsorbed. Each fragment is alone in its cell on a clean face, where a film that grows is crowded and rough. Energies are electronic, with no zero-point energy unless they say so. Against 15 barriers of small molecules on Ru, Rh, Ir and NiAl, derived from measurements (three are those of functionals that match molecular beams, one of them RPBE), the mean absolute error was 0.41 eV (46% of the mean size) in rev-vdW-DF2, 0.50 (55%) in r²SCAN+rVV10, 0.35 (39%) in optB88-vdW and 0.16 (18%) in RPBE. On average rev-vdW-DF2 put the 7 from the gas 0.56 eV (77%) too low, the 5 splittings on the surface 0.29 eV (31%) too low and the 3 recombinations 0.28 eV (22%) too high. In rev-vdW-DF2, 29 differences between them of over 0.2 eV (0.87 on average) were 58% off, and 86% had the right sign. So rev-vdW-DF2 missed our pass mark (0.2 eV and 25%, with differences under 50% off and 85% right in sign). RPBE met it. Trends between faces are barely tested. No measured case had a halogen, a precursor or a large ligand, or was on Mo or a silicide. In all 26 whole reactions that were checked against tabulated enthalpies (of metal halides, carbonyls and RuO₄), all four methods put the way from the gaseous precursor to the film too far uphill, by a mean 1.6 to 1.9 eV a molecule (47% to 57% of the mean size). Their spread doesn't show this error, and how it's shared among the steps is unknown."], "members": [{"member": "Ni(111)", "note": "Ni(CH2CHCH2)(Cp)* is taken as it lands from the gas, with no full bond from its Ni to the slab. A form with one may be much lower, and may be the one in which it lands on another face. ", "rev-vdW-DF2": 0.55, "r²SCAN+rVV10": 0.51, "optB88-vdW": 0.55, "RPBE": 0.4}, {"member": "NiAl(100)", "rev-vdW-DF2": 0.78, "r²SCAN+rVV10": 0.88, "optB88-vdW": 0.75, "RPBE": 0.68}, {"member": "NiAl(110)", "note": "Ni(CH2CHCH2)(Cp)* is taken as it lands from the gas, with no full bond from its Ni to the slab. A form with one may be much lower, and may be the one in which it lands on another face.", "rev-vdW-DF2": 0.97, "r²SCAN+rVV10": 0.89, "optB88-vdW": 1.06, "RPBE": 1.39}, {"member": "NiSi(010)", "note": "Ni(CH2CHCH)(Cp)* has a ring that lies on the slab, and holds its Ni by only one carbon, so it's well on the way to splitting.", "r²SCAN+rVV10": 0.96, "optB88-vdW": 0.86, "RPBE": 0.82}, {"member": "NiSi(111)", "rev-vdW-DF2": 1.24, "r²SCAN+rVV10": 1.25, "optB88-vdW": 1.41, "RPBE": 1.43}, {"member": "NiSi₂(111)", "rev-vdW-DF2": 1.29, "r²SCAN+rVV10": 1.35, "optB88-vdW": 1.36, "RPBE": 1.41}, {"member": "Ni₂Al₃(10-11)", "note": "Ni(CH2CHCH2)(Cp)* is taken as it lands from the gas, with no full bond from its Ni to the slab. A form with one may be much lower, and may be the one in which it lands on another face. ", "rev-vdW-DF2": 0.53, "r²SCAN+rVV10": 0.6, "optB88-vdW": 0.56, "RPBE": 0.62}, {"member": "δ-Ni₂Si(100)", "note": "Ni(CH2CHCH2)(Cp)* has a ring that lies on the slab, and holds its Ni by only one carbon, so it's well on the way to splitting. Ni(CH2CHCH)(Cp)* has a ring that lies on the slab, and holds its Ni by only one carbon, so it's well on the way to splitting.", "rev-vdW-DF2": 0.45, "r²SCAN+rVV10": 0.44, "optB88-vdW": 0.53, "RPBE": 0.53}]}]}